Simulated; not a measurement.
{"formula": "H3PO4", "space_group": "P2_1/c", "property": "relaxed structure and ground state", "method": {"name": "BEEF-vdW", "program": "VASP 6.6.1", "in_general": "The crystal is relaxed with density functional theory in VASP, a plane-wave PAW code, using BEEF-vdW, a nonlocal van der Waals functional that was trained on molecules, solids and surfaces, with spin. DFT starts from a learned potential's guess (PET-MAD or PET-OMat) where that lies near the starting structure, and from the starting structure too where the guess goes far. A few collinear magnetic orders are tried wherever a moment survives, and the relaxation keeps the starting symmetry unless such an order lowers it. All this is at 0 K, for perfectly ordered crystals, without zero-point energy, spin–orbit coupling or a Hubbard U. VASP gives the energies, forces and stresses, and our own optimiser moves the atoms and the cell, with the stress corrected for the finite cutoff."}, "values": {"volume_Å3_per_atom": 10.98, "density_g_per_cm3": 1.85, "formation_energy_eV_per_atom": -1.46, "band_gap_eV": 5.84, "least_direct_gap_eV": 5.84, "magnetic_order": "none"}, "structure": {"cell": {"a": 5.896, "b": 4.967, "c": 12.041, "beta": 95}, "sites": [["H", "4e", 0.028, 0.114, 0.3232], ["H", "4e", 0.2242, 0.0594, 0.9495], ["H", "4e", 0.3763, 0.029, 0.6697], ["P", "4e", 0.2888, 0.6987, 0.856], ["O", "4e", 0.1765, 0.0864, 0.3684], ["O", "4e", 0.2217, 0.6711, 0.2454], ["O", "4e", 0.2185, 0.635, 0.4592], ["O", "4e", 0.4488, 0.1549, 0.619]], "relaxed_in": "BEEF-vdW", "starting_structure": "a calculated one from the Materials Project", "before_relaxation": {"space_group": "P2_1/c", "cell": {"a": 5.748, "b": 4.732, "c": 11.495, "beta": 95.8}, "sites": [["H", "4e", 0.0158, 0.1349, 0.3232], ["H", "4e", 0.2243, 0.0757, 0.9522], ["H", "4e", 0.3652, 0.0075, 0.6711], ["P", "4e", 0.2914, 0.6886, 0.8609], ["O", "4e", 0.1715, 0.1027, 0.3732], ["O", "4e", 0.2171, 0.6781, 0.2443], ["O", "4e", 0.2274, 0.6299, 0.4655], ["O", "4e", 0.4427, 0.1413, 0.618]]}}, "notes_on_the_results": {"notes": ["Relaxed H₃PO₄: space group P2_1/c, 32 atoms in the primitive cell, 10.98 Å³ per atom, 1.85 g/cm³", "Neighbours: H1 and H3 have 1 O at 1.00 Å, and face 1 O at 1.65 to 1.67 Å (O–H···O 172 to 177°). H2 has 1 O at 0.97 Å, and faces 1 O at 2.02 Å (O–H···O 157°). P has 4 O (1 at 1.50, 1 at 1.57 and 2 at 1.58 Å). O1, O3 and O4 have 1 H at 0.97 to 1.00 Å and 1 P at 1.57 to 1.58 Å. O2 has 1 P at 1.50 Å.", "The strongest bonds, judged by their lengths, form separate H₃PO₄ groups, and the shortest contact between those is H–O at 1.65 Å. Between atoms other than H it is O–O at 2.65 Å.", "Formation energy: −1.460 eV per atom, from H₂ molecules, black P (space group Cmce; measured enthalpies usually start from red P or else from white P, which lies higher) and O₂ molecules.", "Magnetism: no moments survive from a start with parallel spins.", "Band gap (BEEF-vdW): 5.84 eV, direct, at Γ."]}, "run_times": {"this_calculation": ["The learned potential PET-MAD, first guess at the structure, which DFT may not use (32 atoms): 15 s on 4 vCPUs (Intel Xeon).", "VASP, BEEF-vdW single point (32 atoms, 18 k-points, spin-polarised, light settings): 71 s on 32 vCPUs (Intel Xeon).", "The learned potential PET-OMat, finite-difference Hessian to precondition DFT's relaxation, 2 runs (32 atoms): 10 to 12 s each on 4 vCPUs (Intel Xeon).", "VASP, BEEF-vdW relaxation, 2 runs (32 atoms): 5.1 min (18 k-points, 6 steps) and 6.3 min (60 k-points, 3 steps) on 32 vCPUs (AMD EPYC).", "VASP, BEEF-vdW single point with band energies (32 atoms, 32 k-points, bands at 99 k-points): 5.0 min on 32 vCPUs (AMD EPYC).", "Together these used 9.5 vCPU-hours."]}}